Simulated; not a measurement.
{"formula": "NaCa2PuBr8", "space_group": "P2/m", "property": "effective masses", "method": {"name": "r²SCAN+rVV10 without spin–orbit coupling or phonons, as the bare bands' conductivity masses, averaged over each edge's carriers at 300 K", "program": "The DFT code and BoltzTraP2 26.3.1"}, "notes": ["A carrier's mass is the harmonic mean over directions.", "The distance to the next band is the least at one k-point, among the states within 0.1 eV of the edge.", "A density-of-states mass is that of one band with both spins which would hold as many carriers.", "The moments are held in their order, which a real crystal may have lost at 300 K. Another order, even of nearly the same energy, can halve or double a heavy mass.", "Values are capped at 50 mₑ. A heavier mass is only rough, and the interpolation's noise can make it far too light.", "In reality an actinide's 5f bands are much changed by spin–orbit coupling and by correlation, which are left out, so the figures for any edge that is made of them are only a rough guide.", "Coordinates of k are in the reciprocal axes of the conventional cell.", "The remaining notes are on the crystal's structure and ground state.", "A partly filled 5f shell has several states in r²SCAN, and a calculation can end in one that is up to 0.1 eV per atom above the lowest, with another gap and another ranking of the magnetic orders.", "r²SCAN puts the filled 5f levels of plutonium too high and the empty ones too low, so the real gap may be much wider than r²SCAN's, as it was by 1.5 to 2 eV in our tests of three dioxides.", "With spin–orbit coupling a gap in r²SCAN+rVV10 is usually too narrow, so it needn't be nearer the real one than the gap without.", "r²SCAN+rVV10 can choose the wrong magnetic order, or give one to a crystal that really has none."], "caution": "Some of these results are doubtful; see the notes after them.", "values": {"electron_mass_mₑ": 28, "electron_masses_by_direction_mₑ": {"at 4° from [10−1]": 14, "at 7° from [101]": 30, "along b": "over 50"}, "electron_density_of_states_mass_mₑ": 12, "effective_density_of_conduction_states_at_300_K_per_cm3": 1.1e+21, "conduction_bottom_at": "zone-boundary point k = (0.5, 0, 0)", "distance_to_the_next_conduction_band_of_its_spin_eV": 0.01, "distance_to_the_conduction_bottom_of_the_other_spin_eV": 1.67, "hole_mass_mₑ": "over 50", "hole_masses_by_direction_mₑ": {"at 3° from a": "over 50", "at 3° from the normal to the ab plane": "over 50", "along b": "over 50"}, "hole_density_of_states_mass_mₑ": 19, "effective_density_of_valence_states_at_300_K_per_cm3": 2.1e+21, "valence_top_at": "zone-boundary point k = (0, 0.5, 0)", "distance_to_the_next_valence_band_of_its_spin_eV": 0.04, "distance_to_the_valence_top_of_the_other_spin_eV": 1.2}, "structure": {"cell": {"a": 6.505, "b": 8.665, "c": 6.89, "beta": 90.1}, "sites": [["Na", "1a", 0, 0, 0], ["Ca", "2l", 0.5, 0.2389, 0.5], ["Pu", "1b", 0, 0.5, 0], ["Br", "2m", 0.2566, 0, 0.3418], ["Br", "2n", 0.2567, 0.5, 0.3455], ["Br", "4o", 0.2451, 0.2554, 0.8439]], "relaxed_in": "r²SCAN+rVV10", "starting_structure": "a calculated one from the Alexandria database"}, "ground_state": {"method": "r²SCAN+rVV10", "program": "dft", "energy_above_hull_meV_per_atom": 32, "magnetic_order": "ferromagnetic", "kind_of_order_is_decided_in_this_method": false}, "notes_on_the_results": {"notes": ["Electrons, whose edge lies at the zone-boundary point k = (0.5, 0, 0): 13.8 mₑ at 4° from [10−1], 29.6 at 7° from [101] and 520 along b, with a harmonic mean of 27.7. Their density-of-states mass, that of one band with both spins which would hold as many carriers as all their valleys do, is 12.4 mₑ. At the edge's own wavevector, the next band of its spin lies 0.04 eV higher. Among the states within 0.1 eV of the edge, that vertical distance falls to about 0.01 eV. The other spin's edge lies about 1.67 eV higher.", "The valence band comes within 0.02 eV of its top at the zone-boundary point k = (0.5, 0, 0) too.", "Holes, whose edge lies at the zone-boundary point k = (0, 0.5, 0): 190 mₑ at 3° from a, 710 at 3° from the normal to the ab plane and 6400 along b, with a harmonic mean of 440. Their band comes within 0.02 eV of that edge at the zone-boundary point k = (0.5, 0, 0), where the gap counts as direct. Their density-of-states mass, that of one band with both spins which would hold as many carriers as all their valleys do, is 19.3 mₑ. At the edge's own wavevector, the next band of its spin lies 0.09 eV lower. Among the states within 0.1 eV of the edge, that vertical distance falls to about 0.04 eV. The other spin's edge lies about 1.20 eV lower.", "HSE06 puts the conduction bottom at zone-boundary point k = (0.5, 0.5, −0.5), so the electrons' masses may differ from these.", "HSE06 puts the valence top at Γ, so the holes' masses may differ from these.", "The gap of these bands, 1.11 eV, is well under HSE06's, 3.38, so their edges may be other states than the real ones, or have other shapes.", "The remaining notes are on the crystal's structure and ground state.", "The ground state's moments on plutonium are the spins alone, without the orbital moments that spin–orbit coupling brings. The real moments on plutonium, and their order, may be quite different, or they may vanish.", "The magnetic order is undecided, since the lowest states are too close to rank with confidence."], "on_the_method": {"known_error": "We have no test on magnets or on bands as narrow as its electrons' and holes', whose masses depend strongly on the functional, and whose real carriers often hop as small polarons."}}, "run_times": {"this_property": ["r²SCAN+rVV10 single point with band energies, 5 runs (12 atoms, 96 k-points, spin-polarised): from 29 s (bands at 48 k-points) to 3.2 min (bands at 320 k-points) on 16 vCPUs, summing to 7.8 min.", "BoltzTraP2, band interpolation and Boltzmann transport (12 atoms, 5 bands, 89 irreducible k-points): 3 s on 4 vCPUs (AMD EPYC).", "Together these used 2.1 vCPU-hours."]}}